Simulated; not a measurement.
{"formula": "ScZn2Ge2", "space_group": "Cmcm", "property": "electric field gradients and quadrupole couplings", "method": {"name": "r²SCAN", "program": "dft", "known_error": "In our tests on 74 crystals, 83 quadrupole couplings of various elements lay typically 10% from the measured ones, and within 25% four times in five, though small ones can be far off."}, "notes": ["The gradients are for atoms at rest. Vzz is the tensor's principal value of largest size. A coupling is the size of eQVzz/h, for the isotope's tabulated quadrupole moment Q (Stone, IAEA, INDC(NDS)-0833, 2021). A site's number counts its element's sites in the structure's order."], "structure": {"cell": {"a": 3.881, "b": 21.927, "c": 3.882}, "sites": [["Sc", "4c", 0, 0.1508, 0.25], ["Zn", "4c", 0, 0.5431, 0.25], ["Zn", "4c", 0, 0.9588, 0.25], ["Ge", "4c", 0, 0.3769, 0.25], ["Ge", "4c", 0, 0.7496, 0.25]], "relaxed_in": "r²SCAN", "starting_structure": "a calculated one from the Alexandria database"}, "values": {"sites": {"Sc": {"Vzz_1e21_V_per_m2": 0.49, "asymmetry": 0.07, "Vzz_axis": "along b", "isotope": "45Sc", "quadrupole_coupling_size_MHz": 2.61, "highest_NQR_line_MHz": 0.558}, "Zn1": {"Vzz_1e21_V_per_m2": 0.79, "asymmetry": 0.76, "isotope": "67Zn", "quadrupole_coupling_size_MHz": 2.33, "highest_NQR_line_MHz": 0.642}, "Zn2": {"Vzz_1e21_V_per_m2": 0.79, "asymmetry": 0.02, "isotope": "67Zn", "quadrupole_coupling_size_MHz": 2.34, "highest_NQR_line_MHz": 0.701}, "Ge1": {"Vzz_1e21_V_per_m2": 15.4, "asymmetry": 0.0, "isotope": "73Ge", "quadrupole_coupling_size_MHz": 72.9, "highest_NQR_line_MHz": 12.2}, "Ge2": {"Vzz_1e21_V_per_m2": -9.42, "asymmetry": 0.03, "isotope": "73Ge", "quadrupole_coupling_size_MHz": 44.6, "highest_NQR_line_MHz": 7.44}}}, "ground_state": {"method": "r²SCAN", "program": "dft", "energy_above_hull_meV_per_atom": 29, "magnetic_order": "none"}, "notes_on_the_results": {"notes": ["At Zn1, Zn2, Ge1 and Ge2, a coarser mesh of k-points may change the gradient by up to a quarter, or by 0.04 × 10²¹ V/m² where it is small."]}, "run_times": {"this_property": ["r²SCAN single point with electric field gradients, 2 runs (10 atoms): 20 s (1,280 k-points) and 32 s (2,700 k-points) on 16 vCPUs (AMD EPYC)."]}}